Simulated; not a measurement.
{"formula": "RbCuPaTe3", "space_group": "Cmcm", "property": "magnetic ground state among collinear orders", "method": {"name": "r²SCAN+rVV10", "program": "dft", "known_error": "On compounds of Ce, Yb and the actinides in our tests, it told rightly whether a magnet has a net moment or is an antiferromagnet in 29 of 41, and gave moments to 30 of 43 that have no magnetic order. Its competing phases and elements may have used any of our builds. Put on one zero, their energies agreed within 0.13 meV per atom in nine of ten, but about one magnetic run in fifty ended in another state."}, "notes": ["The moments are spins alone, and a site's is that within a sphere whose radius is about 0.4 of its atom's shortest bond.", "The values with spin–orbit coupling rest on a further run, with no atom moved and the spins started along c. All the others leave it out.", "Few compounds of Pa have been made, so a missing competing phase is likelier than usual.", "A partly filled 5f shell has several states in r²SCAN, and a calculation can end in one that is up to 0.1 eV per atom above the lowest, with another gap and another ranking of the magnetic orders.", "The moments on protactinium are the spins alone, without the orbital moment, which opposes the spin and is usually as large or larger. The real moments on protactinium, and their order, may be quite different, or they may vanish.", "The fillings of the 5f orbitals in these states weren't compared, so some of the difference between them may not be a coupling of the spins.", "With moments on an open 5f shell, the gap in r²SCAN+rVV10 was typically one to two thirds of HSE06's in our tests, both without spin–orbit coupling, which may narrow them.", "With spin–orbit coupling a gap in r²SCAN+rVV10 is usually too narrow, so it needn't be nearer the real one than the gap without."], "caution": "Some of these results are doubtful; see the notes after them.", "structure": {"cell": {"a": 4.387, "b": 15.866, "c": 11.489}, "sites": [["Rb", "4c", 0, 0.2548, 0.25], ["Cu", "4c", 0, 0.5327, 0.25], ["Pa", "4a", 0, 0, 0], ["Te", "4c", 0, 0.9357, 0.25], ["Te", "8f", 0, 0.371, 0.5639]], "relaxed_in": "r²SCAN+rVV10", "starting_structure": "a calculated one from the Open Quantum Materials Database"}, "values": {"magnetic_order": "antiferromagnetic", "kind_of_order_is_decided_in_this_method": true, "net_moment_μB_per_formula_unit": 0.0, "site_moments_μB": {"Pa": [1.07, -1.07]}, "with_spin_orbit": {"sizes_of_spin_moments_μB": {"Pa": 0.97}}, "without_it_on_the_same_k_points": {"sizes_of_spin_moments_μB": {"Pa": 1.07}}, "list_of_orders": [{"order": "the ground state's order (spins opposed in all of the Pa–Pa pairs at 4.28 Å, all at 5.72 Å and half at 8.34 Å)", "energy_meV_per_magnetic_atom": -42}, {"order": "spins opposed in all of the Pa–Pa pairs at 4.28 Å, half at 5.72 Å and half at 8.34 Å", "energy_meV_per_magnetic_atom": -41}, {"order": "spins opposed in all of the Pa–Pa pairs at 4.28 Å, none at 5.72 Å and half at 8.34 Å", "energy_meV_per_magnetic_atom": -39}, {"order": "parallel spins", "energy_meV_per_magnetic_atom": 0}]}, "ground_state": {"method": "r²SCAN+rVV10", "program": "dft", "energy_above_hull_meV_per_atom": 0}, "notes_on_the_results": {"notes": ["By their coarse meshes of k-points, the list's energies can be several meV off.", "Spins are opposed in all of the Pa–Pa pairs at 4.39 Å and in all at 5.74 Å. The spins form alternating (112) layers, 3.4 Å apart. The pairs that Te bridges at over 140° are Pa–Te–Pa at 5.74 Å (141°), all opposed.", "This is the lowest state found from ten collinear starts. The list's distances and energies, per Pa, are from rougher runs with fewer k-points, on the structure relaxed from parallel spins. With the two compared states relaxed and with the full k-points, this state lies 68 meV per Pa below parallel spins. The list leaves out further states, from +0.2 up. In the list, the state at 0 is a metal.", "The ground state's band edges weren't searched for again with spin–orbit coupling, so its gap with that may be too wide."]}}